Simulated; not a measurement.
{"formula": "HfRh3", "space_group": "Pm-3m", "property": "formation and cohesive energy", "units": {"formation energy": "eV per atom", "cohesive energy": "eV per atom"}, "notes": ["The measured volume is a single paper's, mostly at room temperature, and other papers' can differ from it by 1 or 2%.", "These energies are for 0 K, without zero-point motion, and without spin–orbit coupling unless their method names it.", "The starting structure is a measured one from the Crystallography Open Database, with 4 atoms in the primitive cell.", "A method without structure_from relaxed the crystal itself. Its time sums all of its runs on this crystal, with any search of magnetic orders. A method with structure_from starts from that ground state, whose runs its time leaves out, and so does one with relaxed_again_from, which then relaxes the crystal by its own method. Runs on elements and free atoms, which many crystals share, are mostly left out too. Machines differ, so like runs' times can differ severalfold. K-points are counted before symmetry."], "notes_on_several_methods": [{"methods": ["r²SCAN", "r²SCAN+rVV10", "r²SCAN+rVV10, corrected for spin–orbit coupling", "r²SCAN, corrected for spin–orbit coupling"], "note": "In tests, the formation energies of hafnium's oxides and nitrides differed by up to 0.07 eV per atom between programs that used the same functional."}], "calculated": {"the local density approximation": [{"method": "LDA", "program": "our DFT code", "notes": ["Its PAW files were made for PBE, and in tests two programs' LDA formation energies typically differed by 0.01 eV per atom, and by 0.02 in oxides."], "values": {"formation energy": -0.749}, "volume_above_measured_percent": -3.6, "vCPU_hours": 0.12, "longest_run": "Our DFT code, LDA single point (8 atoms, 432 k-points, spin-polarised, light settings): 17 s on 4 vCPUs (AMD EPYC)"}], "GGAs": [{"method": "AM05", "program": "VASP 6.6.1", "values": {"formation energy": -0.734}, "volume_above_measured_percent": -1.9}, {"method": "BLYP", "program": "our DFT code", "values": {"formation energy": -0.748}, "volume_above_measured_percent": 7.6, "vCPU_hours": 0.12, "longest_run": "Our DFT code, BLYP relaxation (4 atoms, 3,456 k-points, 4 steps): 31 s on 4 vCPUs (Intel Xeon)"}, {"method": "PBE", "program": "our DFT code", "values": {"formation energy": -0.724}, "volume_above_measured_percent": 2.7, "vCPU_hours": 0.11, "longest_run": "Our DFT code, PBE single point (8 atoms, 432 k-points, spin-polarised, light settings): 21 s on 4 vCPUs (AMD EPYC)"}, {"method": "PBEsol", "program": "our DFT code", "values": {"formation energy": -0.732}, "volume_above_measured_percent": -1.3, "vCPU_hours": 0.13, "longest_run": "Our DFT code, PBEsol relaxation (4 atoms, 3,456 k-points, 4 steps): 27 s on 4 vCPUs (Intel Xeon)"}, {"method": "revPBE", "program": "our DFT code", "values": {"formation energy": -0.717}, "volume_above_measured_percent": 4.2, "vCPU_hours": 0.12, "longest_run": "Our DFT code, revPBE single point (8 atoms, 7×7×7 k-mesh, spin-polarised, light settings): 20 s on 4 vCPUs (Intel Xeon)"}, {"method": "RPBE", "program": "our DFT code", "values": {"formation energy": -0.715}, "volume_above_measured_percent": 4.7, "vCPU_hours": 0.24, "longest_run": "Our DFT code, RPBE single point (8 atoms, 432 k-points, spin-polarised, light settings): 42 s on 4 vCPUs (Intel Xeon)"}], "GGAs with dispersion forces": [{"method": "BEEF-vdW", "program": "VASP 6.6.1", "values": {"formation energy": -0.74}, "volume_above_measured_percent": 3.8}, {"method": "optB86b-vdW", "program": "VASP 6.6.1", "values": {"formation energy": -0.752}, "volume_above_measured_percent": 0.3}, {"method": "optB88-vdW", "program": "VASP 6.6.1", "values": {"formation energy": -0.762}, "volume_above_measured_percent": 2.2}, {"method": "PBE+D3", "program": "our DFT code", "values": {"formation energy": -0.738}, "volume_above_measured_percent": -0.3, "vCPU_hours": 0.14, "longest_run": "Our DFT code, PBE+D3 single point (8 atoms, 432 k-points, spin-polarised, light settings): 37 s on 4 vCPUs (Intel Xeon)"}, {"method": "rev-vdW-DF2", "program": "VASP 6.6.1", "values": {"formation energy": -0.752}, "volume_above_measured_percent": 0.6}, {"method": "revPBE+D3", "program": "our DFT code", "values": {"formation energy": -0.736}, "volume_above_measured_percent": -1.5, "vCPU_hours": 0.12, "longest_run": "Our DFT code, revPBE+D3 single point (8 atoms, 432 k-points, spin-polarised, light settings): 20 s on 4 vCPUs (AMD EPYC)"}, {"method": "rVV10", "program": "VASP 6.6.1", "values": {"formation energy": -0.729}, "volume_above_measured_percent": 5.1}, {"method": "vdW-DF-cx", "program": "VASP 6.6.1", "values": {"formation energy": -0.751}, "volume_above_measured_percent": -1.0}, {"method": "vdW-DF2", "program": "VASP 6.6.1", "values": {"formation energy": -0.739}, "volume_above_measured_percent": 10.7}, {"method": "vdW-DF3-opt2", "program": "VASP 6.6.1", "values": {"formation energy": -0.753}, "volume_above_measured_percent": 0.3}], "meta-GGAs": [{"method": "LAK", "program": "VASP 6.6.1", "values": {"formation energy": -0.753}, "volume_above_measured_percent": 4.9}, {"method": "MS2", "program": "VASP 6.6.1", "values": {"formation energy": -0.776}, "volume_above_measured_percent": -1.3}, {"method": "OFR2", "program": "VASP 6.6.1", "notes": ["In our tests this functional took one or more elements, which it isn't run on, to energies that seem too low by over 0.1 eV per atom. A compound could do the same."], "values": {"formation energy": -0.742}, "volume_above_measured_percent": -1.0}, {"method": "revTPSS", "program": "VASP 6.6.1", "notes": ["In our tests this functional took one or more elements, which it isn't run on, to energies that seem too low by over 0.1 eV per atom. A compound could do the same."], "values": {"formation energy": -0.745}, "volume_above_measured_percent": -1.2}, {"method": "r²SCAN", "program": "our DFT code", "values": {"formation energy": -0.779, "cohesive energy": 6.45}, "volume_above_measured_percent": 0.4, "vCPU_hours": 0.26, "longest_run": "Our DFT code, r²SCAN single point (8 atoms, 432 k-points, spin-polarised, light settings): 52 s on 4 vCPUs (AMD EPYC)"}, {"method": "r²SCAN", "program": "VASP 6.6.1", "values": {"formation energy": -0.796, "cohesive energy": 6.47}, "volume_above_measured_percent": 0.1}, {"method": "r²SCAN+D3", "program": "our DFT code", "values": {"formation energy": -0.786}, "volume_above_measured_percent": -0.9, "vCPU_hours": 0.26, "longest_run": "Our DFT code, r²SCAN+D3 relaxation (4 atoms, 3,456 k-points, 4 steps): 40 s on 4 vCPUs (Intel Xeon)"}, {"method": "r²SCAN+D4", "program": "our DFT code", "values": {"formation energy": -0.763}, "volume_above_measured_percent": -0.4, "vCPU_hours": 0.37, "longest_run": "Our DFT code, r²SCAN+D4 single point (8 atoms, 432 k-points, spin-polarised, light settings): 64 s on 4 vCPUs (Intel Xeon)"}, {"method": "r²SCAN+rVV10", "program": "our DFT code", "values": {"formation energy": -0.783, "cohesive energy": 6.82}, "volume_above_measured_percent": -0.7, "vCPU_hours": 0.29, "longest_run": "Our DFT code, r²SCAN+rVV10 single point (8 atoms, 432 k-points, spin-polarised, light settings): 35 s on 4 vCPUs (AMD EPYC)"}, {"method": "SCAN", "program": "VASP 6.6.1", "values": {"formation energy": -0.823}, "volume_above_measured_percent": -1.4}, {"method": "r²SCAN+rVV10, corrected for spin–orbit coupling", "program": "our DFT code", "structure_from": "r²SCAN+rVV10", "spin_orbit_shift_from": {"formation energy": "r²SCAN+rVV10+SOC in our DFT code"}, "values": {"formation energy": -0.783}, "vCPU_hours": 0.08, "longest_run": "Our DFT code, r²SCAN+rVV10+SOC single point with density of states (4 atoms, 2,916 k-points): 18 s on 16 vCPUs (AMD EPYC)"}, {"method": "r²SCAN, corrected for spin–orbit coupling", "program": "our DFT code", "structure_from": "r²SCAN", "spin_orbit_shift_from": {"formation energy": "r²SCAN+SOC in our DFT code"}, "values": {"formation energy": -0.779}, "vCPU_hours": 0.12, "longest_run": "Our DFT code, r²SCAN+SOC single point with density of states (4 atoms, 2,916 k-points): 26 s on 16 vCPUs (AMD EPYC)"}], "hybrid functionals": [{"method": "B3LYP", "program": "our DFT code", "values": {"formation energy": -0.932}, "volume_above_measured_percent": 3.8, "vCPU_hours": 2.3, "longest_run": "Our DFT code, B3LYP single point (4 atoms, 500 k-points, spin-polarised): 3.2 min on 16 vCPUs (Intel Xeon)"}, {"method": "HSE06", "program": "our DFT code", "values": {"formation energy": -0.92}, "volume_above_measured_percent": -0.6, "vCPU_hours": 2.1, "longest_run": "Our DFT code, HSE06 relaxation (4 atoms, 500 k-points, 4 steps): 3.5 min on 16 vCPUs (Intel Xeon)"}, {"method": "HSE06+D3", "program": "our DFT code", "values": {"formation energy": -0.954}, "volume_above_measured_percent": -4.3, "vCPU_hours": 1.3, "longest_run": "Our DFT code, HSE06+D3 relaxation (4 atoms, 500 k-points, 5 steps): 1.7 min on 16 vCPUs (AMD EPYC)"}, {"method": "HSEsol", "program": "our DFT code", "values": {"formation energy": -0.928}, "volume_above_measured_percent": -3.0, "vCPU_hours": 1.7, "longest_run": "Our DFT code, HSEsol relaxation (4 atoms, 500 k-points, 5 steps): 2.2 min on 16 vCPUs (Intel Xeon)"}, {"method": "PBE0", "program": "our DFT code", "values": {"formation energy": -0.944}, "volume_above_measured_percent": -0.5, "vCPU_hours": 2.5, "longest_run": "Our DFT code, PBE0 single point (4 atoms, 500 k-points, spin-polarised): 5.2 min on 16 vCPUs (Intel Xeon)"}, {"method": "r²SCAN0", "program": "our DFT code", "values": {"formation energy": -0.992}, "volume_above_measured_percent": -1.8, "vCPU_hours": 18, "longest_run": "Our DFT code, r²SCAN0 single point (4 atoms, 1,372 k-points, spin-polarised): 14 min on 16 vCPUs (Intel Xeon)"}, {"method": "r²SCANh", "program": "our DFT code", "values": {"formation energy": -0.867}, "volume_above_measured_percent": -0.6, "vCPU_hours": 1.3, "longest_run": "Our DFT code, r²SCANh relaxation (4 atoms, 500 k-points, 4 steps): 94 s on 16 vCPUs (Intel Xeon)"}, {"method": "HSE06, corrected for spin–orbit coupling", "program": "our DFT code", "structure_from": "HSE06", "spin_orbit_shift_from": {"formation energy": "r²SCAN+SOC in our DFT code"}, "values": {"formation energy": -0.92}, "vCPU_hours": 0.14, "longest_run": "Our DFT code, r²SCAN+SOC single point with density of states (4 atoms, 2,916 k-points): 31 s on 16 vCPUs (AMD EPYC)"}]}}